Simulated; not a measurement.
{"kind": "the pinning of a ferroelectric domain wall by a point defect", "material": "BaTiO₃", "phase": "the tetragonal perovskite (P4mm), whose non-polar parent is cubic", "condition": "a bulk crystal with a and b held at SrTiO₃'s measured lattice constant (doi:10.1007/s002690000103) and c relaxed, as in an epitaxial film", "wall": "180° wall on (100)", "defect": "Fe in place of Ti paired with a vacancy of O, with a charge of +1", "site": "at (0.5, 0.5, 0.5) and (0.5, 0, 0.5) of the non-polar parent's cell", "method": "Plane-wave PAW DFT at 0 K, with no applied field and no zero-point energy, in our DFT code, whose builds are named with the runs below. The main method is r²SCAN+rVV10, on whose forces the structures were relaxed. The periodic cell has 180 sites and two walls, and is 35 Å long. Its vectors are held at the clean cell's, midway through a step. The defect repeats every 7.8 Å along the wall, one to 65 Å², and every energy is for that area. A uniform background balances its charge, with no correction. Its images make a charged sheet, whose field can attract a wall that is more polarisable than a domain. One wall was put at 4 places, 3.9 Å apart. At each, the defect began on its own site, wherever the switching had carried that, and its diffusion wasn't searched. Deep in a domain the defect lies 9.7 Å or more from either wall. Each time DFT relaxed it, the learned potential PET-MAD then relaxed 11 shaken copies, and DFT tried the lowest other forms that it found, and those from the wall's other places, if any. A wall's stated distance leaves out any slide or lean of under a fifth of a step. At its lowest place, the host's moves and any empty site count from a clean cell whose wall lies only about there, which can shift them by 0.1 Å or more. A climbing elastic band joins each place to the next. It began on the clean wall's path, and on another too where PET-MAD found a lower one from other orders of the moving rows. The wall was held flat, so that all the rows of atoms in one plane reverse together, and PET-MAD proposed the band's steps. A wall that moves row by row meets lower barriers. The values in r²SCAN, PBEsol, LDA and HSE06 are single points on the main method's structures, which tend to agree better than separate relaxations would. In one test such points' barriers in the LDA and HSE06 changed by 15 mJ/m² with the cell's length, or about a fifth of a typical 180° wall's. VASP 6.6.1 repeated the main method's points, with its own PAW potentials at 600 eV. Our DFT code's energies are on a shifted 2×2×1 k-mesh, at a cutoff of 540 eV (510 in HSE06). Its search for lower electronic states was on for each of those points, and the defect's were spin-polarised.", "numerical_checks": "For 55 cases in AlN, GaN and ZnO, a cell of 1.5 or 2 times the area, with longer columns, changed 54 bindings by 0.012 eV on average (7% of their mean size, and 0.15 eV at most, though some under 0.04 eV rose by half or more), and one by 0.22 eV, or 46% (GaN's N vacancy with a charge of +3, which took another form in the wider cell). But the barrier through the defect, less the clean wall's, fell in 46 of the 47 that have one, on average by about 100% of its mean size, and in nine enough to change its sign. For three defects in PbTiO₃, at 2.25 times the area, those two changes were 27% and 87%. For six at HfO₂'s Pbca wall, at twice the area, they were 7% and 104%, and for a charged vacancy the second changed sign. At another of HfO₂'s (010) walls three bindings fell by 8 to 38%, most for a charged vacancy that had held the wall partway through a step. So barriers, and such bindings, hold only for the cell that is named. Other walls of fluorites, and the niobates, hadn't been compared so. In 16 cases VASP's bindings on the same structures differed by 4% on average. Three times as many shaken copies changed none of 15 defects in AlN, HfO₂ and PbTiO₃ by over 1 meV, but shakes can miss a lower form altogether. Only fluorites can have had such starts, and the method says if they did. ", "series": ["The 180° wall on (100), in BaTiO₃, a bulk crystal with a and b held at SrTiO₃'s measured lattice constant (doi:10.1007/s002690000103) and c relaxed, as in an epitaxial film, with a defect at (0.5, 0.5, 0.5) and (0.5, 0, 0.5) of the non-polar parent's cell, in a supercell of 180 sites, changing the defect"], "lab_check": "No measured barrier or binding energy was found, nor any directly measured wall energy, so those are unchecked. The check on walls' widths was missed. In the main method PbTiO₃'s 90° wall has a width 2ξ of 3.5 Å, against 10 to 15 Å imaged at room temperature (65 to 77% less), and its energy of 70 mJ/m² is 40% above an estimate from those images (both as quoted in arXiv:cond-mat/0109257). Its 180° wall on SrTiO₃'s lattice goes from −90% to +90% in 1.4 cells, against 2 to 3 (arXiv:2209.01912). BaTiO₃'s 90° wall couldn't be compared, since its unstrained tetragonal phase is unstable at 0 K. PbTiO₃'s c/a is 1.086 in the main method and 1.167 in plain r²SCAN, against 1.064 at room temperature (2 and 10% more; doi:10.1107/S2052520616005114). Fe paired with an oxygen vacancy pins walls more than Nb does, as the hardening of PZT suggests (PMC5458888).", "frame": "The wall lies in the xy plane, with the domain A above it and B below, and a step moves it upwards, so that B grows. From the non-polar parent, A's cations are shifted against its anions towards +x, and B's towards −x, and at a 90° wall both towards +z as well. A row is a line of atoms along x.", "meanings": "The binding energy is how far the lowest of the wall's places lies below the defect deep in the domain that it prefers. It's about zero or negative for a defect that repels the wall. The highest climb is the largest rise from any place to a later one as the wall passes, where steps beyond those calculated are taken to have the clean barrier.", "binding_energy_eV": {"r²SCAN+rVV10": 0.007, "r²SCAN": 0.007, "PBEsol": 0.006, "LDA": 0.005, "HSE06": 0.009, "r²SCAN+rVV10 in VASP": 0.007}, "energy_deep_in_B_less_that_deep_in_A_eV": {"r²SCAN+rVV10": 0.0, "r²SCAN": 0.0, "PBEsol": 0.0, "LDA": 0.0, "HSE06": 0.0, "r²SCAN+rVV10 in VASP": -0.001}, "barrier_of_the_step_through_the_defect_upwards_and_downwards_eV": {"r²SCAN+rVV10": [0.176, 0.176], "r²SCAN": [0.188, 0.188], "PBEsol": [0.209, 0.209], "LDA": [0.249, 0.249], "HSE06": [0.245, 0.245], "r²SCAN+rVV10 in VASP": [0.178, 0.179]}, "highest_climb_to_pass_the_defect_upwards_and_downwards_eV": {"r²SCAN+rVV10": [0.304, 0.304], "r²SCAN": [0.319, 0.319], "PBEsol": [0.313, 0.314], "LDA": [0.356, 0.356], "HSE06": [0.423, 0.423], "r²SCAN+rVV10 in VASP": [0.307, 0.308]}, "as_the_wall_passes": {"states": ["defect deep in A", "wall 5.8 Å below the pair's middle", "top of band 1", "wall 1.9 Å below the pair's middle", "top of band 2", "wall 1.9 Å above the pair's middle", "top of band 3", "wall 5.8 Å above the pair's middle", "defect deep in B"], "energies_eV": {"r²SCAN+rVV10": [0.0, -0.001, 0.279, -0.008, 0.168, -0.008, 0.279, -0.001, 0.0], "r²SCAN": [0.0, -0.001, 0.295, -0.007, 0.18, -0.007, 0.294, -0.001, 0.0], "PBEsol": [0.0, -0.002, 0.289, -0.006, 0.202, -0.006, 0.289, -0.002, 0.0], "LDA": [0.0, -0.001, 0.33, -0.006, 0.244, -0.006, 0.33, -0.001, 0.0], "HSE06": [0.0, -0.001, 0.392, -0.009, 0.235, -0.009, 0.392, -0.001, 0.0], "r²SCAN+rVV10 in VASP": [0.0, -0.001, 0.283, -0.007, 0.17, -0.008, 0.282, -0.002, -0.001]}}, "in_r²SCAN+rVV10": {"clean_wall_energy_mJ_per_m2": 18, "single_domain": {"lattice_Å": {"a": 3.905, "c": 4.159}, "tensile_stress_GPa": {"a": -4.9, "c": 0.0}, "change_of_polarisation_as_the_wall_passes_by_Berry_phases_µC_per_cm2": 86.8}, "deep_in_A": {"Fe in place of Ti": {"distances_to_the_nearest_counter_ions_Å": [1.88, 1.89, 1.91, 1.91, 2.4, 4.21], "Bader_charge": 1.71, "moment_µB": 3.91}, "a vacancy of O": {"distances_of_the_nearest_counter_ions_from_the_empty_site_Å": [2.06, 2.12, 2.87, 2.87, 2.96, 2.96]}, "from_the_first_part_to_the_second_Å": [-0.21, 2.05, 0.0], "furthest_move_of_a_host_atom": "O, by 0.21 Å"}, "deep_in_B": {"Fe in place of Ti": {"distances_to_the_nearest_counter_ions_Å": [1.88, 1.89, 1.91, 1.91, 2.4, 4.21], "Bader_charge": 1.71, "moment_µB": 3.91}, "a vacancy of O": {"distances_of_the_nearest_counter_ions_from_the_empty_site_Å": [2.06, 2.12, 2.87, 2.87, 2.96, 2.96]}, "from_the_first_part_to_the_second_Å": [0.21, 2.05, 0.0], "furthest_move_of_a_host_atom": "O, by 0.21 Å"}, "at_the_lowest_of_the_wall's_places": {"Fe in place of Ti": {"distances_to_the_nearest_counter_ions_Å": [1.88, 1.9, 1.91, 1.91, 2.39, 4.21], "Bader_charge": 1.71, "moment_µB": 3.92}, "a vacancy of O": {"distances_of_the_nearest_counter_ions_from_the_empty_site_Å": [2.06, 2.12, 2.86, 2.89, 2.93, 2.97]}, "from_the_first_part_to_the_second_Å": [-0.22, 2.05, 0.0], "furthest_move_of_a_host_atom": "O, by 0.22 Å"}}, "from_the_last_filled_level_to_the_first_empty_one_on_the_k-mesh_deep_in_A_deep_in_B_and_at_the_lowest_place_eV": {"r²SCAN+rVV10": [1.54, 1.54, 1.52], "HSE06": [3.31, 3.31, 3.29], "with_the_walls_and_no_defect": {"r²SCAN+rVV10": 2.76, "HSE06": 3.88}}, "structure_in_r²SCAN+rVV10": {"about": "The atoms within 3.9 Å of the first-named part of the defect at the lowest of the wall's places, in Å from it.", "atoms": ["Fe 0.000 0.000 0.000", "O -0.178 -1.873 -0.007", "O 1.898 0.147 -0.001", "O -0.172 0.253 -1.881", "O -0.210 0.245 1.880", "O -2.387 0.137 0.002", "Ba 1.963 -1.844 -1.954", "Ba 2.009 -1.847 1.959", "Ba 1.955 2.049 -1.976", "Ba -2.222 -1.828 1.952", "Ba 2.004 2.047 1.974", "Ba -2.270 -1.830 -1.966", "Ba -2.259 2.024 1.992", "Ti -0.073 -3.648 0.000", "Ba -2.305 2.026 -1.999", "Ti -0.032 0.107 3.893"]}, "run_times": ["r²SCAN+rVV10 relaxation of the unit cell in our DFT code, with starts or steps proposed by the learned potential PET-MAD, and its Berry phases, 2 runs (5 atoms): 30 to 33 s each on 8 vCPUs (AMD EPYC).", "r²SCAN+rVV10 relaxations and elastic bands of a clean wall in our DFT code, with starts or steps proposed by the learned potential PET-MAD (45 atoms): 736 s on 8 vCPUs (AMD EPYC).", "r²SCAN+rVV10 single points in our DFT code, with a search for lower electronic states (45 atoms): 212 s on 8 vCPUs (AMD EPYC).", "r²SCAN+rVV10 relaxations and elastic bands of the clean wall in the defect's cell, in our DFT code, with starts or steps proposed by the learned potential PET-MAD (180 atoms): 1,840 s on 32 vCPUs (AMD EPYC).", "r²SCAN+rVV10 relaxations of the defect with the wall at one place, in our DFT code, with starts or steps proposed by the learned potential PET-MAD, 6 runs (179 atoms): 313 to 564 s each on 32 vCPUs (AMD EPYC, Intel Xeon).", "r²SCAN+rVV10 relaxations in our DFT code, where the defect's forms at the wall's places differed, from each other's: 9 s on 32 vCPUs (AMD EPYC).", "r²SCAN+rVV10 elastic bands of one step of the wall, in our DFT code, with starts or steps proposed by the learned potential PET-MAD, 3 runs (179 atoms): 888 to 1,084 s each on 32 vCPUs (AMD EPYC).", "r²SCAN+rVV10 single points in our DFT code, with a search for lower electronic states, 2 runs (179 to 180 atoms): 437 to 5,619 s each on 32 vCPUs (AMD EPYC, Intel Xeon).", "r²SCAN single points in our DFT code, with a search for lower electronic states, 2 runs (179 to 180 atoms): 473 to 3,339 s each on 32 vCPUs (AMD EPYC, Intel Xeon).", "PBEsol single points in our DFT code, with a search for lower electronic states, 2 runs (179 to 180 atoms): 103 to 2,610 s each on 32 vCPUs (AMD EPYC, Intel Xeon).", "LDA single points in our DFT code, with a search for lower electronic states, 2 runs (179 to 180 atoms): 120 to 1,919 s each on 32 vCPUs (AMD EPYC, Intel Xeon).", "HSE06 single points in our DFT code, with a search for lower electronic states (180 atoms): 88 s on one H200.", "HSE06 single points in our DFT code, with a search for lower electronic states (179 atoms): 27,483 s on 60 vCPUs (Intel Xeon)."]}